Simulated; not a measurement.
{"conductor": "Al3Sc (L12)", "boundary": "Σ11 (113)[1-10] symmetric tilt boundary", "disorientation_deg": 50.5, "guest": "Si in place of Sc", "series": ["The resistance that guests add to the Σ11 (113)[1-10] symmetric tilt boundary of Al3Sc (L12)", "The resistance that Si adds to conductors' grain boundaries"], "method": "Landauer transmission at zero bias between two semi-infinite perfect crystals, from plane-wave PAW DFT in our DFT code, in r²SCAN, PBEsol and LAK (the meta-GGA of Lebeda, Aschebrock and Kümmel), all on one structure. The junction's potential comes from a slab of 156 atoms, with about 15 Å or more of each crystal, k-points that span 38 Å or more, a Gaussian smearing of 0.1 eV and no search for lower electronic states. Each crystal's potential comes from a bulk run of its own. The plane waves fade out smoothly around 330 eV in r²SCAN, 300 eV in PBEsol and 570 eV in LAK. The conductance per area, G, is averaged over the electrons' energies at 300 K, with the atoms at rest, and is summed over 774 inequivalent k-points in r²SCAN, which the program refined. With G₁ and G₂ the perfect crystals' ballistic conductances, the specific resistance is 1/G − (1/G₁ + 1/G₂)/2, a formula that takes the arriving electrons' directions to be randomised. 1 fΩ m² is 10⁻¹⁵ Ω m². Those sizes and methods are of the cell with 1.81 guests per nm². The clean boundary has the same cutoffs, in its own repeat.", "structure_found_by": "The clean boundary is flat, ordered and at 0 K. 1,468 trials on interatomic potentials, ranked by the learned potential PET-MAD, proposed its forms, at the crystal's own composition. r²SCAN relaxed the best in a periodic bicrystal, whose boundaries are about 14 Å apart, and this is the lowest that ended soundly, or the simplest that ties with it. It was then set between two perfect crystals at r²SCAN's lattice, which were held at the offset of that bicrystal's grains, and r²SCAN relaxed the 19 Å between them again, in a slab with about 7 Å or more of each. At 0.9 guests per nm², a learned potential proposed the guest's sites, r²SCAN relaxed 7 of them, and the lowest sound one was taken. Each denser cell starts from that site in a smaller repeat, with no new search, so it needn't be the lowest form at its coverage, and whether it would form wasn't calculated. Every cell was relaxed as a bicrystal with guests at one of its two boundaries, whose grains could part and slide, and then between perfect crystals as the clean one was. The guests are an ordered array, and not a random one. The dilute guest had no moment over 0.1 μB, so no cell has spin.", "tests": "On 15 ordered grain boundaries in 11 conductors, 25 Å of each crystal in the slab changed the resistance by at most 0.5%. Relaxing a region about 10 Å thicker around each of those boundaries changed its resistance by at most 2%. As a second code, SIESTA with TBtrans repeated 200 of our smaller ordered boundaries in PBEsol, on the same structures and by the same formula. Of those, 95 had a guest, and 183 were drawn at random. It gave no result on 2 more. Our DFT code's whole resistance differed from SIESTA's by a median 1.3%, and by at most 20%. In seven null tests, in which the guest was the host's own atom in a shaken supercell, the resistance came within 1.5% of the clean boundary's, and our margin for a real change is twice that. Without the refined run, what the guests add in the main method moved by a median 0.2% of the clean boundary's resistance, and by at most 3%, in 51 cells of 19 cases. A null test at copper's coherent twin was then 3.6% off, so without that run the margin is 7% at a boundary that reflects under a tenth.", "lab_check": "We found no usable measurement of what a known amount of an impurity adds to a boundary's resistance. On elemental metals' clean boundaries this method missed its lab check, as in earlier studies, since real polycrystals resisted up to several times as much.", "the_dilute_site": {"about": "In r²SCAN, PBEsol and RPBE, on r²SCAN's structures, scaled to each method's lattice, at a fixed length and at 0 K. A negative energy favours the boundary over the guest's lowest such site in the bulk. In 20 tests, twice the area moved such an energy by about 0.04 eV on average (3 to 6% of the mean size), and by 0.2 eV at most. The lab check above isn't of these energies.", "sort": "in place of Sc", "distance_from_the_boundary's_plane_A": 1.44, "segregation_energy_eV": {"r²SCAN": -1.36, "PBEsol": -1.17, "RPBE": -1.13}}, "by_coverage": [{"guests_per_nm2": 0.9, "guests'_spacing_along_their_rows_and_between_those_A": [10.0, 11.1], "doubts": ["Some of these results are doubtful; see the notes after them."], "results": {"r²SCAN": {"specific_resistance_fOhm_m2": 1.44, "conductance_per_fOhm_m2": 0.3135, "perfect_crystal's_ballistic_conductance_per_fOhm_m2": 0.572, "percent_of_channels_reflected": 45.2, "program's_estimate_of_the_k_sum's_error_in_the_conductance_percent": 0.8}, "PBEsol": {"specific_resistance_fOhm_m2": 1.43, "conductance_per_fOhm_m2": 0.3158, "perfect_crystal's_ballistic_conductance_per_fOhm_m2": 0.575, "percent_of_channels_reflected": 45.0, "program's_estimate_of_the_k_sum's_error_in_the_conductance_percent": 0.8}, "LAK": {"specific_resistance_fOhm_m2": 1.47, "conductance_per_fOhm_m2": 0.3104, "perfect_crystal's_ballistic_conductance_per_fOhm_m2": 0.571, "percent_of_channels_reflected": 45.6, "program's_estimate_of_the_k_sum's_error_in_the_conductance_percent": 0.8}}, "clean_boundary's_specific_resistance_fOhm_m2": {"r²SCAN": 1.74, "PBEsol": 1.71, "LAK": 1.78}, "added_resistance_fOhm_m2": {"r²SCAN": -0.3, "PBEsol": -0.29, "LAK": -0.31}, "added_as_percent_of_the_clean": {"r²SCAN": -17, "PBEsol": -17, "LAK": -17}, "agreement": "All 3 methods with a value have it lower the resistance, by 17%.", "in_r²SCAN": {"guest's_neighbours_within_1.25_times_its_shortest_bonds_A": {"Al": [2.47, 2.58, 2.58, 2.59, 2.91, 2.91, 3.1], "Sc": [2.73]}, "widening_over_the_clean_boundary_A": -0.06, "grains'_slide_from_the_start_A": 0.01, "largest_change_in_a_distance_under_3.5_A_from_the_start_A": 0.03, "guest's_Bader_charge_e": -2.15}, "notes_on_the_results": {"doubts": ["In r²SCAN and PBEsol and LAK this cell or the clean one lacks the second, refined self-consistent run, so their difference is less sure."]}}, {"guests_per_nm2": 1.81, "guests'_spacing_along_their_rows_and_between_those_A": [5.8, 9.6], "doubts": ["Some of these results are doubtful; see the notes after them."], "results": {"r²SCAN": {"specific_resistance_fOhm_m2": 1.5, "conductance_per_fOhm_m2": 0.3085, "perfect_crystal's_ballistic_conductance_per_fOhm_m2": 0.573, "percent_of_channels_reflected": 46.2, "program's_estimate_of_the_k_sum's_error_in_the_conductance_percent": 0.6}, "PBEsol": {"specific_resistance_fOhm_m2": 1.47, "conductance_per_fOhm_m2": 0.3116, "perfect_crystal's_ballistic_conductance_per_fOhm_m2": 0.576, "percent_of_channels_reflected": 45.9, "program's_estimate_of_the_k_sum's_error_in_the_conductance_percent": 0.6}, "LAK": {"specific_resistance_fOhm_m2": 1.53, "conductance_per_fOhm_m2": 0.305, "perfect_crystal's_ballistic_conductance_per_fOhm_m2": 0.572, "percent_of_channels_reflected": 46.6, "program's_estimate_of_the_k_sum's_error_in_the_conductance_percent": 0.7}}, "clean_boundary's_specific_resistance_fOhm_m2": {"r²SCAN": 1.74, "PBEsol": 1.71, "LAK": 1.78}, "added_resistance_fOhm_m2": {"r²SCAN": -0.24, "PBEsol": -0.24, "LAK": -0.25}, "added_as_percent_of_the_clean": {"r²SCAN": -14, "PBEsol": -14, "LAK": -14}, "agreement": "All 3 methods with a value have it lower the resistance, by 14%.", "in_r²SCAN": {"guest's_neighbours_within_1.25_times_its_shortest_bonds_A": {"Al": [2.63, 2.64, 2.66, 2.68, 2.76, 3.12, 3.23, 3.29], "Sc": [2.84, 3.0, 3.09]}, "widening_over_the_clean_boundary_A": -0.11, "grains'_slide_from_the_start_A": 0.22, "largest_change_in_a_distance_under_3.5_A_from_the_start_A": 1.28, "guest's_Bader_charge_e": -1.9}, "notes_on_the_results": {"doubts": ["From its start at the searched site the grains slid by 0.2 Å, and neighbours' distances changed by up to 1.3 Å. So the boundary has changed its form, and the added resistance includes that.", "In r²SCAN and PBEsol and LAK this cell or the clean one lacks the second, refined self-consistent run, so their difference is less sure."]}}], "the_boundary": {"about": "In r²SCAN, for the clean boundary in the periodic bicrystal. A bond joins unlike atoms within 3.61 Å. An atom is disturbed if its neighbours lie, as a root mean square, over a tenth of the shortest bond from their places in either grain.", "lattice_constants_A": [4.087, 4.087, 4.087], "energy_J_m2": 0.538, "excess_volume_A3_per_A2": 0.29, "repeat's_area_A2": 55.4, "the_boundary's_plane_is": "a mirror", "disturbed_atoms_per_nm2": 21.7, "net_bonds_missing_per_nm2": 7.2, "shortest_distances_A": {"bicrystal": {"Al–Al": 2.71, "Al–Sc": 2.82, "Sc–Sc": 2.94}, "bulk": {"Al–Al": 2.89, "Al–Sc": 2.89, "Sc–Sc": 4.09}}}, "structure_at_1.81_guests_per_nm2": {"guest's_place_among_the_atoms_between_counted_from_0": 27, "repeat_in_the_plane_A": [[5.7793, 0.0, 0.0], [2.8897, 9.584, 0.0]], "lower_crystal": {"fills_the_heights_below_A": 4.455, "vectors_A": [[5.7793, 0.0, 0.0], [2.8897, 9.584, 0.0], [2.8897, 2.6138, 1.2322]], "atoms_A": [["Sc", 7.251, 8.286, 6.303], ["Al", 5.806, 8.722, 8.767], ["Al", 8.696, 8.722, 8.767], ["Al", 7.251, 10.9, 7.535]]}, "atoms_between_A": [["Al", 2.915, 0.871, 5.071], ["Al", 5.805, 0.872, 5.072], ["Al", 7.25, 5.675, 5.076], ["Sc", 4.359, 5.665, 5.075], ["Al", 5.811, 3.483, 6.3], ["Al", 2.911, 3.483, 6.302], ["Al", 4.362, 8.284, 6.315], ["Sc", 7.25, 8.292, 6.327], ["Al", 5.806, 6.114, 7.534], ["Al", 2.916, 6.113, 7.534], ["Al", 4.364, 1.315, 7.543], ["Sc", 1.479, 1.303, 7.549], ["Sc", 4.354, 3.948, 8.734], ["Al", 1.471, 3.907, 8.788], ["Al", 2.92, 8.722, 8.797], ["Al", 5.812, 8.727, 8.804], ["Sc", 7.255, 6.52, 9.979], ["Al", 5.764, 1.759, 9.977], ["Al", 4.365, 6.538, 10.009], ["Al", 2.982, 1.762, 10.054], ["Al", 5.766, 4.342, 11.199], ["Al", 2.955, 4.303, 11.232], ["Sc", 4.369, 9.188, 11.258], ["Al", 7.267, 9.174, 11.353], ["Al", 2.919, 6.893, 12.424], ["Al", 5.821, 6.916, 12.429], ["Al", 5.867, 2.045, 12.618], ["Si", 2.747, 2.045, 12.668], ["Al", 4.359, 4.716, 13.708], ["Sc", 1.466, 4.542, 13.727], ["Al", 5.738, 9.285, 13.863], ["Al", 2.92, 9.252, 13.881], ["Sc", 4.3, 1.983, 15.044], ["Al", 1.416, 1.936, 15.083], ["Al", 2.909, 6.775, 15.122], ["Al", 5.763, 6.771, 15.122], ["Al", 5.78, 4.158, 16.264], ["Al", 2.877, 4.159, 16.268], ["Al", 7.221, 8.929, 16.294], ["Sc", 4.336, 8.95, 16.397], ["Al", 5.763, 1.542, 17.541], ["Al", 2.888, 1.542, 17.546], ["Al", 4.332, 6.314, 17.546], ["Sc", 7.221, 6.323, 17.562], ["Al", 1.437, 3.701, 18.756], ["Sc", 4.326, 3.716, 18.764], ["Al", 2.877, 8.501, 18.804], ["Al", 5.781, 8.5, 18.805], ["Sc", 1.438, 1.096, 20.017], ["Al", 4.327, 1.102, 20.021], ["Al", 5.773, 5.883, 20.021], ["Al", 2.883, 5.883, 20.021], ["Al", 5.775, 3.274, 21.248], ["Al", 2.879, 3.274, 21.249], ["Al", 4.328, 8.067, 21.259], ["Sc", 7.218, 8.066, 21.256], ["Al", 2.881, 0.661, 22.489], ["Al", 5.774, 0.661, 22.489], ["Al", 7.217, 5.452, 22.482], ["Sc", 4.327, 5.45, 22.484]], "upper_crystal": {"fills_the_heights_above_A": 23.107, "vectors_A": [[-5.7793, 0.0, 0.0], [-2.8897, -9.584, 0.0], [-2.8897, -2.6138, 1.2322]], "atoms_A": [["Sc", 7.217, 6.328, 17.562], ["Al", 8.661, 5.892, 20.026], ["Al", 5.772, 5.892, 20.026], ["Al", 7.217, 3.714, 18.794]]}}, "run_times": ["r²SCAN relaxation between two leads, in our DFT code (108 atoms): 16 s on one H200.", "r²SCAN relaxation of a bicrystal and its third vector, in our DFT code, 4 runs (88 to 176 atoms): 26 to 164 s each on 32 vCPUs (AMD EPYC, AMD EPYC 9755).", "r²SCAN relaxation between two leads, in our DFT code, 2 runs (108 to 216 atoms): 16 to 18 s each on one H100.", "r²SCAN transmission in our DFT code, 2 runs (156 to 312 atoms): 122 to 276 s each on one H100.", "PBEsol transmission in our DFT code (312 atoms): 259 s on one H100.", "LAK transmission in our DFT code (312 atoms): 583 s on one H100.", "r²SCAN transmission in our DFT code (156 atoms): 894 s on 32 vCPUs (Intel Xeon).", "PBEsol transmission in our DFT code, 2 runs (156 atoms): 1,244 to 1,309 s each on 32 vCPUs (Intel Xeon).", "LAK transmission in our DFT code, 2 runs (156 atoms): 2,196 to 11,372 s each on 32 vCPUs (AMD EPYC 9755, Intel Xeon)."]}